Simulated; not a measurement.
{"series": "The resistance of grain boundaries in IrAl (CsCl type): the misorientation of the (310) twin, on other planes through [001]", "what_changes": "the plane's inclination to (310). A member keeps its usual name, which may be another description of the same boundary.", "about": "These values are gathered from the members' own records, and the series may have further members that aren't given here. A pair of members is compared in the methods that have both. The methods disagree on it if two put it in opposite orders, each by more than any stated margin, and it's otherwise too close to tell if one is within that margin. Signs are counted likewise. A percentage is null where the mean size is within the margin. Agreement between methods doesn't show that they're right.", "quantities": [{"quantity": "the specific resistance at 300 K, in fΩ m²", "methods_and_checks": ["Landauer transmission from plane-wave DFT, in r²SCAN, PBEsol, LAK (the meta-GGA of Lebeda, Aschebrock and Kümmel) and PBEsol+SOC (with spin–orbit coupling), across one flat, ordered boundary that r²SCAN relaxed from potentials' proposals. The resistance leaves out the perfect crystals' ballistic one. We found no usable measurement of the resistance of a boundary or fault in such a compound. On elemental metals' clean boundaries this method missed its lab check, as in earlier studies, since real polycrystals resisted up to several times as much."], "members": [{"member": "Σ5 (310)[001] symmetric tilt boundary, at 0°", "note": "In the transmission's longer slab r²SCAN leaves a force of 0.18 eV/Å on a relaxed atom.", "r²SCAN": 5.28, "PBEsol": 4.9, "LAK": 6.54, "PBEsol+SOC": 5.13}, {"member": "Σ5 (430)/(100)[001] asymmetric tilt boundary, at 18.4°", "note": "In r²SCAN, PBEsol, LAK and PBEsol+SOC: a crystal's potential in the slab strays from its bulk's by over 0.15 eV somewhere, so the slab may be too short. In the transmission's longer slab r²SCAN leaves a force of 0.19 eV/Å on a relaxed atom.", "r²SCAN": 7.75, "PBEsol": 7.03, "LAK": 9.15, "PBEsol+SOC": 8.22}, {"member": "Σ5 (210)[001] symmetric tilt boundary, at 45.0°", "note": "In the transmission's longer slab r²SCAN leaves a force of 0.27 eV/Å on a relaxed atom.", "r²SCAN": 10.2, "PBEsol": 8.42, "LAK": 13.9, "PBEsol+SOC": 9.19}], "agreement": {"margin": 0.02, "all methods": {"on_each_member's_sign": {"agree": 3, "disagree": 0}, "on_each_pair's_order": {"agree": 3, "disagree": 0}}, "PBEsol against r²SCAN": {"on_each_member's_sign": {"agree": 3, "disagree": 0}, "on_each_pair's_order": {"agree": 3, "disagree": 0}, "mean_difference": -0.96, "mean_absolute_difference_as_percent_of_the_mean_size": 12.4, "mean_absolute_difference_in_changes_between_members_as_percent_of_their_mean_size": 28.5}, "LAK against r²SCAN": {"on_each_member's_sign": {"agree": 3, "disagree": 0}, "on_each_pair's_order": {"agree": 3, "disagree": 0}, "mean_difference": 2.12, "mean_absolute_difference_as_percent_of_the_mean_size": 27.4, "mean_absolute_difference_in_changes_between_members_as_percent_of_their_mean_size": 49.6}, "PBEsol+SOC against r²SCAN": {"on_each_member's_sign": {"agree": 3, "disagree": 0}, "on_each_pair's_order": {"agree": 3, "disagree": 0}, "mean_difference": -0.23, "mean_absolute_difference_as_percent_of_the_mean_size": 7.0, "mean_absolute_difference_in_changes_between_members_as_percent_of_their_mean_size": 30.1}}}]}